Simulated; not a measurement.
{"formula": "Na8As2Se", "space_group": "C2/m", "property": "Bader charges", "method": {"name": "r²SCAN+rVV10, with Bader's analysis of the density", "program": "our DFT code", "known_error": "In our tests on over 100 crystals, our DFT code's and VASP's mean charges of an element differed by 0.01 e in the median, and by about 0.3 e at most, in perchlorates, where our DFT code's match a calculation with all the electrons."}, "notes": ["A Bader charge is not an oxidation state: in a salt it's usually smaller, and in an alloy it also counts how the atoms share the space.", "Our own script averages the atoms' charges, and gives any maximum of the density on a bond between two like atoms of a non-metal or metalloid to those atoms."], "caution": "The crystal's structure or ground state is in some doubt; see the notes after the results.", "structure": {"cell": {"a": 17.095, "b": 4.902, "c": 6.898, "beta": 113.21}, "sites": [["Na", "4i", 0.1038, 0, 0.4379], ["Na", "4i", 0.1668, 0, 0.9439], ["Na", "4i", 0.2892, 0, 0.7003], ["Na", "4i", 0.4847, 0, 0.2357], ["As", "4i", 0.3317, 0, 0.3266], ["Se", "2a", 0, 0, 0]], "relaxed_in": "r²SCAN+rVV10", "starting_structure": "a calculated one from the Alexandria database"}, "values": {"mean_charges_e": {"Na": 0.78, "As": -2.28, "Se": -1.72}, "mean_basin_volumes_Å3": {"Na": 11.2, "As": 60.3, "Se": 55.3}}, "ground_state": {"method": "r²SCAN+rVV10", "program": "our DFT code", "energy_above_hull_meV_per_atom": 27, "magnetic_order": "none"}, "notes_on_the_results": {"notes": ["The remaining notes are on the crystal's structure and ground state.", "At its size, the gap in r²SCAN+rVV10 is typically 20 to 40% too narrow, by our tests, and can be under half the real one."]}, "run_times": {"this_property": ["Our DFT code, r²SCAN+rVV10 single point with Bader charges (11 atoms, 160 k-points): 17 s on 16 vCPUs (Intel Xeon)."]}}